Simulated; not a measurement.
{"formula": "Mg4Pd5Sb4", "space_group": "R3m", "property": "relaxed structure and formation energy", "method": {"name": "r²SCAN", "program": "dft", "known_error": "On compounds other than oxides and halides in our tests, it missed measured formation enthalpies by 0.06 eV per atom and volumes by 1.6% on average. Its competing phases and elements may have used any of our builds. Put on one zero, their energies agreed within 0.13 meV per atom in nine of ten, but about one magnetic run in fifty ended in another state."}, "notes": ["A learned potential took the relaxation's first steps, and DFT finished it. No distortion of lower symmetry was looked for, except any that an order of spins or orbitals brings, so the crystal may be unstable against one.", "The values with spin–orbit coupling rest on a further run, with no atom moved. All the others leave it out.", "The hull is built from a list of measured and predicted phases of these elements, in the same method. Most of those were relaxed by a learned potential and then loosely by DFT, which in a few left the potential's cell as it was.", "In our tests the cohesive energies of 22 transition metals missed by 0.4 eV per atom on average, and a compound carries its elements' errors in proportion.", "The states at the Fermi level are averaged over about 0.1 eV.", "A label such as Mg1 counts that element's sites, in the structure's order.", "The formation energy is relative to hcp Mg, fcc Pd (ferromagnetic in r²SCAN, unlike the real metal; the moments lower that metal by about 10 meV per Pd atom) and rhombohedral Sb.", "Our list of phases has no other structure of this formula, so none was compared."], "values": {"formation_energy_eV_per_atom": -0.644, "energy_above_hull_meV_per_atom": 10, "cohesive_energy_eV_per_atom": 3.53, "band_gap_eV": 0.0, "states_at_fermi_level_per_eV_per_atom": 0.37, "unenhanced_sommerfeld_coefficient_mJ_per_K2_per_mol_of_atoms": 0.86, "density_g_per_cm3": 7.25, "volume_Å3_per_atom": 19.67, "magnetic_order": "none", "formation_energy_with_spin_orbit_eV_per_atom": -0.638, "band_gap_with_spin_orbit_eV": 0.0, "states_at_fermi_level_with_spin_orbit_per_eV_per_atom": 0.37, "dimensions_of_bonding": 3, "is_polar": true, "nearest_neighbours_Å": {"Mg–Pd": 2.64, "Pd–Sb": 2.7}, "neighbours": {"Mg1": "5 Pd (1 at 2.64, 3 at 2.79 and 1 at 2.88 Å) and 6 Sb (3 at 3.12 and 3 at 3.22 Å)", "Mg2": "7 Pd (3 at 2.71, 3 at 2.80 and 1 at 2.92 Å) and 3 Sb at 3.14 Å [3 more Sb at 3.29 Å]", "Mg3": "4 Pd (3 at 2.75 and 1 at 2.79 Å) and 6 Sb (3 at 3.14 and 3 at 3.16 Å)", "Mg4": "4 Pd (1 at 2.71 and 3 at 2.74 Å) and 6 Sb (3 at 3.15 and 3 at 3.18 Å)", "Pd1": "4 Mg (1 at 2.64 and 3 at 2.74 Å) and 4 Sb (1 at 2.72 and 3 at 2.75 Å)", "Pd2": "4 Sb at 2.74 Å, 4 Mg (3 at 2.79 and 1 at 2.92 Å) and 3 Pd at 3.20 Å", "Pd3": "4 Mg (3 at 2.71 and 1 at 2.79 Å), 4 Sb (3 at 2.78 and 1 at 2.80 Å) and 3 Pd at 3.18 Å", "Pd4": "4 Sb (1 at 2.70 and 3 at 2.73 Å) and 4 Mg (1 at 2.71 and 3 at 2.75 Å)", "Pd5": "4 Sb (3 at 2.77 and 1 at 2.83 Å), 4 Mg (3 at 2.80 and 1 at 2.88 Å) and 6 Pd (3 at 3.18 and 3 at 3.20 Å)", "Sb1 and Sb2": "4 Pd at 2.72 to 2.75 Å and 6 Mg at 3.12 to 3.18 Å", "Sb3": "7 Pd (3 at 2.74, 3 at 2.77 and 1 at 2.80 Å) and 6 Mg (3 at 3.22 and 3 at 3.29 Å)", "Sb4": "5 Pd (1 at 2.70, 3 at 2.78 and 1 at 2.83 Å) and 6 Mg (3 at 3.14 and 3 at 3.16 Å)"}, "lowest_mixture_of_other_formulas": [{"formula": "MgPdSb", "space_group": "F-43m", "share_of_atoms": 0.808, "formation_energy_eV_per_atom": -0.668, "structure_is_from": "the Materials Project"}, {"formula": "Mg2Pd5Sb", "space_group": "Pbam", "share_of_atoms": 0.154, "formation_energy_eV_per_atom": -0.639, "structure_is_from": "Alexandria"}, {"formula": "PdSb", "space_group": "P6_3/mmc", "share_of_atoms": 0.038, "formation_energy_eV_per_atom": -0.429, "structure_is_from": "the Materials Project"}], "energy_above_that_mixture_meV_per_atom": 10}, "structure": {"cell": {"a": 4.494, "c": 43.865}, "sites": [["Mg", "3a", 0, 0, 0], ["Mg", "3a", 0, 0, 0.2437], ["Mg", "3a", 0, 0, 0.4956], ["Mg", "3a", 0, 0, 0.7467], ["Pd", "3a", 0, 0, 0.0602], ["Pd", "3a", 0, 0, 0.3102], ["Pd", "3a", 0, 0, 0.5593], ["Pd", "3a", 0, 0, 0.8084], ["Pd", "3a", 0, 0, 0.9344], ["Sb", "3a", 0, 0, 0.1221], ["Sb", "3a", 0, 0, 0.3726], ["Sb", "3a", 0, 0, 0.6232], ["Sb", "3a", 0, 0, 0.87]], "relaxed_in": "r²SCAN", "before_relaxation": {"source": "a calculated one from the Open Quantum Materials Database", "space_group": "R3m", "cell": {"a": 4.522, "c": 43.971}, "sites": [["Mg", "3a", 0, 0, 0], ["Mg", "3a", 0, 0, 0.2437], ["Mg", "3a", 0, 0, 0.4957], ["Mg", "3a", 0, 0, 0.7464], ["Pd", "3a", 0, 0, 0.0603], ["Pd", "3a", 0, 0, 0.3107], ["Pd", "3a", 0, 0, 0.5592], ["Pd", "3a", 0, 0, 0.8081], ["Pd", "3a", 0, 0, 0.9344], ["Sb", "3a", 0, 0, 0.1222], ["Sb", "3a", 0, 0, 0.3732], ["Sb", "3a", 0, 0, 0.6239], ["Sb", "3a", 0, 0, 0.8697]]}}, "notes_on_the_results": {"notes": ["The relaxed crystal is itself among the listed phases, one from OQMD.", "No lower state came from starting with parallel or opposed spins."]}, "run_times": {"relaxation_and_ground_state": ["The learned potential PET-MAD, first guess at the structure, which DFT may not use (13 atoms): 10 s on 4 vCPUs (Intel Xeon).", "r²SCAN single point, 9 runs (13 atoms): from 10 s (128 k-points, light settings) to 33 s (128 k-points, spin-polarised, light settings) on 4 vCPUs, summing to 3.3 min.", "r²SCAN single point, 2 runs (26 atoms, 64 k-points, spin-polarised, light settings): 20 to 48 s each on 16 vCPUs.", "r²SCAN relaxation (13 atoms, 169 k-points, 4 steps): 29 s on 4 vCPUs (Intel Xeon 6975P-C).", "r²SCAN single point with band energies (13 atoms, 196 k-points, bands at 104 k-points): 86 s on 4 vCPUs (Intel Xeon Platinum 8259CL).", "r²SCAN single point with density of states (13 atoms, 100 k-points, 800-point k-mesh for the density of states): 47 s on 4 vCPUs (Intel Xeon 6975P-C).", "r²SCAN+SOC single point with density of states (13 atoms, 100 k-points, 800-point k-mesh for the density of states): 3.5 min on 4 vCPUs (Intel Xeon 6975P-C).", "Together these used 57 vCPU-minutes."]}}